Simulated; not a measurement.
{"formula": "CuPtO4", "space_group": "P2_1/c", "property": "orbital make-up of the electronic states", "method": {"name": "r²SCAN+U (U = 3 eV on Cu), with Löwdin's projections of the states", "program": "our DFT code", "known_error": "In our tests on eleven compounds of Cr to Ni, VASP's U, which acts on other orbitals than our DFT code's, gave the d states 1 to 9 points more of the valence edge, in one made the lowest empty state another band's, and moved the d states' centre up by up to 0.4 eV and the anion's p down by up to 0.6 in the five where those were compared, while another choice of orbitals often changes a share by 10 to 60% of itself."}, "notes": ["Our DFT code projects the states on free atoms' orbitals, made orthogonal by Löwdin's method, and our own script averages over energy, so counts and shares are approximate.", "A shell's centre is the mean energy of the middle 80% of its filled states, over all its element's atoms, and its marks are the means around their 10% and 90% points. Its count includes its share of the bonds, so a formally empty shell has one too.", "What a shell has below the lowest energy that is counted, as in the 2s bands of N, O and F, is left out, so its count can be short.", "Energies are from the Fermi level, and states are counted down to −12 eV. A shell may have gaps between its marks, so its centre is a mean and needn't be a level. Weight in a distant band can pull a mark far out, and the centre too.", "The U lowers the filled states of the shell that it acts on and raises the empty ones, so these figures depend on its size.", "Densities of states are of both spins, and are converged to about 5%, except beside narrow peaks and in dips. Those at the Fermi level are averaged over about 0.1 eV, so beside a steep edge they take in its tail.", "The rest of the states lies in shells that aren't named, such as most elements' outer s, or in no orbital, as between the atoms. Most metals' empty p shells aren't projected on, so their neighbours' counts and shares take in part of that weight.", "These states are calculated without spin–orbit coupling, which would split Pt 5d.", "The remaining notes are on the crystal's structure and ground state.", "The magnetic orders were compared without spin–orbit coupling, which is strong on Pt, and can change which is lowest.", "r²SCAN+U can choose the wrong magnetic order, or give one to a crystal that really has none."], "caution": "The crystal's structure or ground state is in some doubt; see the notes after the results.", "values": {"filled_shells": {"Cu 3d": {"electrons_per_atom": 9.0, "centre_eV": -4.77, "lower_mark_eV": -7.0, "upper_mark_eV": -2.4}, "Pt 5d": {"electrons_per_atom": 7.3, "centre_eV": -4.79, "lower_mark_eV": -7.8, "upper_mark_eV": -1.1}, "O 2p": {"electrons_per_atom": 4.8, "centre_eV": -3.8, "lower_mark_eV": -7.4, "upper_mark_eV": -0.9}}, "states_at_the_fermi_level_per_eV_per_atom": 0.19, "mean_states_per_eV_per_atom_in_ranges_from_the_fermi_level": {"−1.5 to 0 eV": 0.59, "−0.3 to 0 eV": 0.27, "0 to 0.3 eV": 0.33, "0 to 1.5 eV": 0.3}, "shares_at_the_fermi_level_percent": {"O 2p": 57, "Pt 5d": 22, "Cu 3d": 17, "the rest": 4}, "states_at_the_fermi_level_per_eV_per_atom_of_its_element": {"Cu 3d": 0.19, "Pt 5d": 0.25, "O 2p": 0.17}}, "structure": {"cell": {"a": 5.552, "b": 4.368, "c": 5.539, "beta": 113.09}, "sites": [["Cu", "2a", 0, 0, 0], ["Pt", "2d", 0.5, 0, 0.5], ["O", "4e", 0.1745, 0.224, 0.3343], ["O", "4e", 0.3265, 0.7429, 0.6748]], "relaxed_in": "r²SCAN+U (U = 3 eV on Cu)", "starting_structure": "a calculated one from the Alexandria database"}, "ground_state": {"method": "r²SCAN+U", "program": "our DFT code", "energy_above_hull_meV_per_atom": 112, "magnetic_order": "ferromagnetic"}, "notes_on_the_results": {"notes": ["Within 1.5 eV of the Fermi level the density of states, per eV and atom and averaged over about 0.1 eV, is highest (0.76) at −1.25 eV. Within 1.5 eV of the Fermi level it is lowest (0.16) at the upper end of that range.", "The remaining notes are on the crystal's structure and ground state.", "The electrons with a U may settle in several states, and this is the lowest that a search found in this cell.", "The crystal comes out as a metal with its U, which suits insulators: a U favours moments, and an order of charges or orbitals that would open a gap can be missed."]}, "run_times": {"this_property": ["Our DFT code, r²SCAN+U single point with density of states (12 atoms, 392 k-points, 2,535-point k-mesh for the density of states, spin-polarised): 82 s on 16 vCPUs (Intel Xeon)."]}}